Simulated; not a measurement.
{"formula": "Sr5Mn3O12F", "space_group": "P6_3/m", "property": "relaxed structure and formation energy", "method": {"name": "r²SCAN+U (U = 1.7 eV on Mn)", "program": "dft", "known_error": "On oxides and halides with a U in our tests, it missed measured formation enthalpies by 0.03 eV per atom and volumes by 1% on average. Its competing phases and elements may have used any of our builds. Put on one zero, their energies agreed within 0.13 meV per atom in nine of ten, but about one magnetic run in fifty ended in another state."}, "notes": ["A learned potential took the relaxation's first steps, and DFT finished it. No distortion of lower symmetry was looked for, except any that an order of spins or orbitals brings, so the crystal may be unstable against one.", "The hull is built from a list of measured and predicted phases of these elements, in the same method. Most of those were relaxed by a learned potential and then loosely by DFT, which in a few left the potential's cell as it was.", "The energies of the metals with a U, and of O₂, F₂ and Cl₂, each have a shift that is fitted to measured formation enthalpies.", "In our tests on fluorides of Cr and Co, the method favoured the metal's higher valence by about 0.2 eV per metal atom, which bears on the energy above the hull.", "A label such as Sr1 counts that element's sites, in the structure's order.", "The formation energy is relative to fcc Sr (ferromagnetic in r²SCAN, unlike the real metal; the moments lower that metal by about 8 meV per Sr atom), Mn's fitted energy, O₂'s fitted energy and F₂'s fitted energy.", "Our list of phases has no other structure of this formula, so none was compared.", "In our tests on oxides, the gap in r²SCAN with a U missed measured ones by 0.5 eV on average, and was about as often too wide as too narrow.", "r²SCAN+U can choose the wrong magnetic order, or give one to a crystal that really has none."], "caution": "Some of these results are doubtful; see the notes after them.", "values": {"formation_energy_eV_per_atom": -2.592, "energy_above_hull_meV_per_atom": 4, "band_gap_eV": 2.13, "gap_is_direct": true, "least_direct_gap_eV": 2.13, "density_g_per_cm3": 4.26, "volume_Å3_per_atom": 15.1, "magnetic_order": "ferromagnetic", "kind_of_order_is_decided_in_this_method": false, "net_moment_μB_per_formula_unit": 6.0, "dimensions_of_bonding": 3, "is_polar": false, "nearest_neighbours_Å": {"Mn–O": 1.68, "Sr–F": 2.44, "Sr–O": 2.5}, "neighbours": {"Sr1": "9 O (3 at 2.57, 3 at 2.59 and 3 at 2.93 Å)", "Sr2": "1 F at 2.44 Å and 6 O at 2.50 to 2.74 Å [distorted SrFO₆ pentagonal bipyramid]", "Mn": "4 O (2 at 1.68 and 2 at 1.69 Å) [MnO₄ tetrahedron, angles 106 to 114°]", "O1 and O2": "1 Mn at 1.69 Å and 3 Sr at 2.50 to 2.74 Å", "O3": "1 Mn at 1.68 Å and 3 Sr (1 at 2.53, 1 at 2.62 and 1 at 2.93 Å)", "F": "3 Sr at 2.44 Å"}, "shortest_distances_of_other_pairs_Å": {"Sr–Mn": 3.27, "Sr–Sr": 3.69}, "lowest_mixture_of_other_formulas": [{"formula": "SrMnO3", "space_group": "C222_1", "share_of_atoms": 0.714, "formation_energy_eV_per_atom": -2.551, "structure_is_from": "the Materials Project"}, {"formula": "SrO2", "space_group": "C2/c", "share_of_atoms": 0.214, "formation_energy_eV_per_atom": -2.196, "structure_is_from": "OQMD"}, {"formula": "SrF2", "space_group": "Fm-3m", "share_of_atoms": 0.071, "formation_energy_eV_per_atom": -4.254, "structure_is_from": "the Materials Project"}], "energy_above_that_mixture_meV_per_atom": 4}, "structure": {"cell": {"a": 9.925, "c": 7.433}, "sites": [["Sr", "4f", "1/3", "2/3", 0.0017], ["Sr", "6h", 0.2508, 0.011, 0.25], ["Mn", "6h", 0.0304, 0.6321, 0.25], ["O", "6h", 0.126, 0.5307, 0.25], ["O", "6h", 0.482, 0.3169, 0.25], ["O", "12i", 0.0934, 0.7506, 0.0695], ["F", "2a", 0, 0, 0.25]], "relaxed_in": "r²SCAN+U (U = 1.7 eV on Mn)", "before_relaxation": {"source": "a guess, made by putting other elements into another crystal's structure, and relaxing or resizing it with learned potentials", "space_group": "P6_3/m", "cell": {"a": 9.995, "c": 7.48}, "sites": [["Sr", "4f", "1/3", "2/3", 0.0023], ["Sr", "6h", 0.2513, 0.0125, 0.25], ["Mn", "6h", 0.0311, 0.6321, 0.25], ["O", "6h", 0.1251, 0.5303, 0.25], ["O", "6h", 0.484, 0.3214, 0.25], ["O", "12i", 0.0912, 0.749, 0.0694], ["F", "2a", 0, 0, 0.25]]}}, "notes_on_the_results": {"notes": ["Another state ties with parallel spins, which are shown by convention.", "Through its 9 O, Sr1 shares faces with 2 Sr, edges with 6 Sr and 3 Mn, and corners with 3 Mn. Through its 6 O and 1 F, Sr2 shares edges with 4 Sr and 1 Mn, and corners with 6 Sr and 4 Mn. Through its 4 O, Mn shares edges with 3 Sr, and corners with 6 Sr.", "The SrO₂ in the mixture lies 9 meV per atom below a measured form, which is in space group I4/mmm (COD 1010114).", "The relaxed crystal is itself among the listed phases, one built by analogy with a form of Ba₅Mn₃O₁₂F.", "The magnetic order is undecided, since the lowest states are too close to rank with confidence.", "The gap depends on the order: in r²SCAN+U and on the same k-points, another state, with opposed spins and no net moment, has a gap that is 0.07 eV wider.", "Occupations of the d shells' natural orbitals, out of 1 for each spin, with U = 1.7 eV on Mn: Mn, majority 0.99 × 2, 0.49, 0.48 × 2 and minority 0.39 × 2, 0.38, 0.26 × 2.", "The electrons with a U may settle in several states, and this is the lowest that a search found in this cell.", "The band gap is direct, at a point near k = (0.07, 0.13, 0). Both edges of the gap belong to the majority spin. The valence bands are as high at K, to within 0.01 eV. The conduction bands are as low at Γ, to within 0.01 eV. Here k is in the reciprocal axes of the conventional cell."]}, "run_times": {"relaxation_and_ground_state": ["The learned potential PET-OMat, first guess at the structure, which DFT may not use (42 atoms): 19 s on 4 vCPUs (AMD EPYC).", "r²SCAN+U single point, 20 runs (spin-polarised): from 13 s (42 atoms, 3×3×3 k-mesh, light settings) to 89 s (42 atoms, 80 k-points) on 16 vCPUs, summing to 11 min.", "r²SCAN+U single point, 3 runs (42 atoms, light settings): from 17 s (3×3×3 k-mesh) to 27 s (12 k-points, spin-polarised) on 4 vCPUs (AMD EPYC), summing to 69 s.", "r²SCAN+U search for the lowest filling of the orbitals, 2 runs (42 atoms, 2×2×2 k-mesh, spin-polarised, light settings): 51 s to 5.5 min each on 4 vCPUs (AMD EPYC).", "r²SCAN+U relaxation (42 atoms, 3×3×3 k-mesh, spin-polarised, 5 steps): 28 s on 16 vCPUs (AMD EPYC).", "r²SCAN+U single point with band energies, 2 runs (42 atoms, 80 k-points, spin-polarised): 43 s (bands at 32 k-points) and 1.7 min (bands at 51 k-points) on 16 vCPUs (AMD EPYC).", "Together these used 4.2 vCPU-hours."]}}